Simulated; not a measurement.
{"film": "amorphous InGaZnO₄ of low density (5.24 g/cm³)", "defect": "one added H", "method": "Plane-wave PAW DFT in VASP 6.6.1, with the potentials In_d, Ga_d_GW, Zn, O and H, at 450 eV, in a periodic amorphous cell of about 72 metal atoms, made self-consistent at the one k-point (¼, ¼, ¼). Each run begins with a rough one in PBEsol, which in a charged cell gives a BRMIX warning, as it starts from neutral atoms. Every run is a single point at a structure that r²SCAN relaxed in our DFT code, in a cell that a learned potential had quenched. A defect's structure is a minimum from a search about one site. It needn't be the lowest there, nor its charge the stable one. The cell has one defect for about 100 O, and a uniform background cancels any charge. Its O are matched to the perfect film's by the least movement, which also names any vacant site, and a distance from the defect is from the nearest of that site and its H. r²SCAN and LAK are meta-GGAs, and HSE06 is a screened hybrid. A shift is a core electron's binding energy, as XPS sees it, less its element's mean in the perfect cell. An initial-state shift has no hole, and is that of the depth of r²SCAN's 1s level, for the metals too. A shift with the hole comes from the cost in total energy of taking an electron from one atom's O 1s, In 3d, Ga 2p or Zn 2p shell and out of the cell, while the valence electrons relax, without spin, and the atoms and the other core electrons are held. That cost less the 1s level's depth is set against its mean over eight O, or two atoms of that metal, drawn at random from the perfect cell, and the difference is added to the initial-state shift. A defect's cell is aligned with the perfect one on the levels of the half of the atoms that lie furthest from the defect. The atoms described are any hydroxyl's O, the nearest metal to any H on metal and, where electrons are trapped, the nearby metal or pair of metals whose spheres gain most s electrons in r²SCAN. Beside an H, those must also match the metals that hold the electrons in our DFT code. If that leaves no O or no metal, the most changed one is added, which is that within 4 Å whose 1s level the defect moves most, up or down. In, Ga and Zn count as bonded to O within 2.65, 2.35 and 2.5 Å, and to H within 2.45, 2.2 and 2.25, and H to O within 1.3.", "film's_making": "The film is modelled by 8 cubic, periodic and stoichiometric cells of 168 atoms, with no surface and no hydrogen of their own. A learned potential cooled each from a melt, at 10 K/ps from 1,900 to 700 K, in a swollen box that it then released, which left it less dense, with wider voids. r²SCAN relaxed the cells to zero pressure, though a cube keeps a shear stress of about 1 GPa, and aged them: it put a vacancy (neutral, and +2) or a proton at each O, or a hydride beside each metal atom, relaxed, undid that and relaxed again, and kept any form that was over 0.04 eV lower with no O–O or metal–metal bond. A wider search can still find lower ones. A sputtered or ALD film isn't made so, and its structure may differ.", "known_errors": "An initial-state shift can have the wrong sign beside a defect: in our first 450 or so defects, r²SCAN's hole added 0.4 to 1.0 eV at a hydroxyl, and took 0.3 to 1.0 eV from a metal with trapped electrons, 0.2 ± 0.1 from a hydride's metal and 0.1 ± 0.2 from an O beside a vacancy. Beside a charged defect that was alone, with no free carriers, the shifts would be roughly 0.2 eV higher for each positive charge and lower for each negative one, which can be 100% of them, and that isn't added. The few drawn atoms leave the zero of the shifts with a hole unsure by about 0.04 eV, or 8% of a shift of 0.5 eV. In five defects' cells, a cutoff of 600 eV or four k-points moved r²SCAN's shifts by at most 0.01 eV, or 2% of their mean size. Between gases, such shifts were within about 5% of those of PySCF with all electrons, though each metal had only two or three gases. No larger cell was tried, and no second code has repeated a film.", "lab_check": "Against hydroxyls' measured O 1s shifts in eight crystalline hydroxides and oxyhydroxides, r²SCAN's were 14% (0.16 eV) off on average, mostly too small, which passes our bar of 25%. LAK's and HSE06's were 12% off. In amorphous InGaZnO₄, ZnGa₂O₄ and ZnAl₂O₄, seven separations of O 1s from a metal's line, less the same in that metal's own oxide, were 92% (0.23 eV) off in r²SCAN, which misses that bar, though the sources themselves scatter by 0.1 to 0.3 eV. The shifts of metal–metal bonds in GaSe and InSe had the right sign and were 33% too small, but are too few for a test. No shift at a vacancy or a hydride was checked.", "series": "XPS shifts: added H atoms in amorphous InGaZnO₄ of low density (5.24 g/cm³)", "cell": {"name": "cell 7, site 142", "atoms_with_no_defect": "In24 Ga24 Zn24 O96", "side_Å": 13.43, "film's_density_g/cm³": 5.24}, "charge": "−1", "hydrogen_is": "H on metal", "atoms_within_4_Å_of_the_defect_or_described_below,_by_their_numbers_in_this_cell,_xyz_in_Å": "H 168: 0.00 0.00 0.00; In 1: 0.60 -1.05 1.32; O 78: 1.71 0.69 2.09; In 16: 1.80 -0.97 -1.89; O 144: -1.56 -2.09 1.01; O 110: 1.89 -2.12 -0.06; O 86: -1.02 0.55 2.75; O 157: 2.68 0.80 -1.11; Ga 41: 0.32 1.82 2.37; O 142: -0.28 2.91 0.97; O 146: -0.01 -1.99 -2.42; Zn 58: -2.02 2.47 0.10; O 138: -3.04 0.95 0.47; In 4: -2.64 -0.52 1.91; Zn 64: 3.05 1.22 0.82; Ga 32: 1.98 1.89 -2.39; O 145: 1.24 0.49 -3.38; Zn 68: 0.72 -3.44 -1.10; O 83: 0.64 -2.58 2.67; O 164: 0.95 3.31 -1.90; In 14: -0.76 -0.48 -3.83; Ga 37: 0.97 3.83 -0.13", "about_this_form": ["This form came from a search for H on metal, which usually isn't the lowest at this charge: in r²SCAN a hydroxyl beside a metal–metal bond is often lower.", "The film doesn't go back once this defect is undone, so its changes include a lasting rearrangement."], "atoms": [{"line": "O 1s of atom 78", "is": "the most changed O within 4 Å", "neighbours_(and_how_many_O_each_metal_has)": "Ga at 1.81 Å (4 O), Zn at 1.93 Å (5 O), In at 2.20 Å (4 O)", "from_the_defect_Å": 2.78, "in_the_perfect_film": "Ga at 1.82 Å (4 O), Zn at 1.95 Å (5 O), In at 2.05 Å (4 O)", "moved_from_there_Å": 0.17, "initial-state_shift_in_r²SCAN_eV": -0.31, "of_which_the_change_from_the_perfect_film_eV": -0.57, "shift_with_the_hole_eV": {"r²SCAN": -0.47, "LAK": -0.46, "HSE06": -0.51}}, {"line": "In 3d of atom 1", "is": "the nearest metal to an H on metal", "neighbours": "O at 2.04, 2.17, 2.20 and 2.42 Å; H at 1.79 Å; nearest metal Zn at 3.03 Å", "from_the_defect_Å": 1.79, "in_the_perfect_film": "O at 1.97, 2.05, 2.11 and 2.21 Å; nearest metal Ga at 3.30 Å", "moved_from_there_Å": 1.06, "initial-state_shift_in_r²SCAN_eV": -0.15, "of_which_the_change_from_the_perfect_film_eV": -0.5, "shift_with_the_hole_eV": {"r²SCAN": -0.34, "LAK": -0.33, "HSE06": -0.39}}], "other_atoms_within_4_Å": {"columns": "the atom (and its neighbours), its distance from the defect in Å, its initial-state shift in r²SCAN, and the change in that from the perfect film, in eV", "rows": ["In 16 (5 O) 2.79 0.00 -0.10", "O 144 (In3Zn, was In2Zn) 2.79 -0.21 0.28", "O 110 (In3Zn) 2.84 -0.15 -0.38", "O 86 (InGa2) 2.99 0.47 0.00", "O 157 (InGaZn) 3.01 -0.27 0.02", "Ga 41 (4 O) 3.01 -0.01 -0.01", "O 142 (Ga2Zn2) 3.08 0.63 0.00", "O 146 (In2Zn2) 3.13 -0.28 -0.13", "Zn 58 (4 O) 3.19 0.15 0.11", "O 138 (InGaZn) 3.22 -0.10 0.24", "In 4 (5 O) 3.30 -0.15 0.06", "Zn 64 (5 O) 3.39 -0.43 -0.10", "Ga 32 (4 O) 3.63 0.12 0.05", "O 145 (In2GaZn) 3.63 0.26 0.09", "Zn 68 (4 O) 3.68 -0.08 -0.13", "O 83 (In2Zn) 3.77 -0.77 -0.13", "O 164 (Ga2Zn) 3.93 0.46 0.07", "In 14 (5 O) 3.94 -0.46 -0.04", "Ga 37 (4 O) 3.96 0.02 -0.12"]}, "initial-state_shifts_in_r²SCAN_of_the_cell's_96_O": {"mean_change_from_the_perfect_film_of_the_11_within_4_Å_eV": -0.04, "greatest_eV": {"here": 1.03, "at_the_same_sites_in_the_perfect_film": 0.86}, "number_over_+0.8_eV": {"here": 2, "at_the_same_sites_in_the_perfect_film": 1}}, "rough_addition_to_the_shifts_beside_the_defect_if_it_were_alone,_with_no_background_or_free_carriers,_as_a_point_charge_in_the_film's_calculated_static_permittivity_eV": -0.25, "mean_seconds_for_one_hole_on_16_vCPUs,_with_the_last_two_starting_from_r²SCAN's_orbitals": {"the start in PBEsol": 313, "r²SCAN": 592, "LAK": 688, "HSE06": 3328}, "run_times": ["r²SCAN ground state, with core levels and field gradients, in VASP, 2 runs (168 to 169 atoms): 525 to 723 s each on 16 vCPUs (AMD EPYC).", "single points with a core hole in r²SCAN, then LAK, then HSE06, in VASP, 2 runs (169 atoms): 4,765 to 5,082 s each on 16 vCPUs (AMD EPYC).", "LAK ground state, with core levels and field gradients, in VASP (169 atoms): 633 s on 16 vCPUs (AMD EPYC).", "HSE06 ground state, with core levels and field gradients, in VASP (169 atoms): 3,277 s on 16 vCPUs (Intel Xeon)."]}